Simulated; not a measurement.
{"formula": "AlCrWO6", "space_group": "P-31c", "property": "relaxed structure and formation energy", "method": {"name": "r²SCAN+U (U = 1 eV on Cr and 3 eV on W)", "program": "dft", "known_error": "On oxides and halides with a U in our tests, it missed measured formation enthalpies by 0.03 eV per atom and volumes by 1% on average. Its competing phases and elements may have used any of our builds. Put on one zero, their energies agreed within 0.13 meV per atom in nine of ten, but about one magnetic run in fifty ended in another state."}, "notes": ["A learned potential took the relaxation's first steps, and DFT finished it. No distortion of lower symmetry was looked for, except any that an order of spins or orbitals brings, so the crystal may be unstable against one.", "The values with spin–orbit coupling rest on a further run, with no atom moved and the spins started along c. All the others leave it out.", "The hull is built from a list of measured and predicted phases of these elements, in the same method. Most of those were relaxed by a learned potential and then loosely by DFT, which in a few left the potential's cell as it was.", "The energies of the metals with a U, and of O₂, F₂ and Cl₂, each have a shift that is fitted to measured formation enthalpies.", "The formation energy is relative to fcc Al, Cr's fitted energy, W's fitted energy and O₂'s fitted energy.", "Our list of phases has no other structure of this formula, so none was compared.", "Its gap is called direct or indirect in the zone of the magnetic cell, which is twice as large as the crystal's primitive cell and folds its bands.", "The formation energy isn't corrected for spin–orbit coupling.", "In our tests on oxides, the gap in r²SCAN with a U missed measured ones by 0.5 eV on average, and was about as often too wide as too narrow.", "r²SCAN+U can choose the wrong magnetic order, or give one to a crystal that really has none."], "values": {"formation_energy_eV_per_atom": -2.499, "energy_above_hull_meV_per_atom": 91, "band_gap_eV": 2.38, "gap_is_direct": false, "least_direct_gap_eV": 2.46, "density_g_per_cm3": 6.66, "volume_Å3_per_atom": 9.94, "magnetic_order": "antiferromagnetic", "kind_of_order_is_decided_in_this_method": true, "net_moment_μB_per_formula_unit": 0.0, "band_gap_with_spin_orbit_eV": 2.33, "dimensions_of_bonding": 3, "is_polar": false, "nearest_neighbours_Å": {"Al–O": 1.9, "W–O": 1.92, "Cr–O": 2.02}, "neighbours": {"Al": "6 O at 1.90 Å [AlO₆ octahedron, angles 85 to 94°]", "Cr": "6 O at 2.02 Å [CrO₆ octahedron]", "W": "6 O at 1.92 Å [WO₆ octahedron, angles 84 to 94°]", "O": "1 Al at 1.90 Å, 1 W at 1.92 Å and 1 Cr at 2.02 Å"}, "shortest_distances_of_other_pairs_Å": {"Al–W": 2.82, "Al–Cr": 3.56, "Cr–W": 3.56}, "lowest_mixture_of_other_formulas": [{"formula": "Cr2WO6", "space_group": "P4_2/mnm", "share_of_atoms": 0.5, "formation_energy_eV_per_atom": -2.315, "structure_is_from": "the Materials Project"}, {"formula": "Al2O3", "space_group": "R-3c", "share_of_atoms": 0.278, "formation_energy_eV_per_atom": -3.397, "structure_is_from": "the Materials Project"}, {"formula": "WO3", "space_group": "Pbcn", "share_of_atoms": 0.222, "formation_energy_eV_per_atom": -2.2, "structure_is_from": "the Materials Project"}], "energy_above_that_mixture_meV_per_atom": 91}, "structure": {"cell": {"a": 4.891, "c": 8.639}, "sites": [["Al", "2c", "1/3", "2/3", 0.25], ["Cr", "2b", 0, 0, 0], ["W", "2d", "2/3", "1/3", 0.25], ["O", "12i", 0.0027, 0.3442, 0.1313]], "relaxed_in": "r²SCAN+U (U = 1 eV on Cr and 3 eV on W)", "before_relaxation": {"source": "a calculated one from the Alexandria database", "space_group": "P-31c", "cell": {"a": 4.969, "c": 8.799}, "sites": [["Al", "2c", "1/3", "2/3", 0.25], ["Cr", "2b", 0, 0, 0], ["W", "2d", "2/3", "1/3", 0.25], ["O", "12i", 0.0046, 0.3464, 0.1317]]}}, "notes_on_the_results": {"notes": ["Through its 6 O, Al shares edges with 3 W, and corners with 6 Cr. Through its 6 O, Cr shares corners with 6 Al and 6 W. Through its 6 O, W shares edges with 3 Al, and corners with 6 Cr.", "Occupations of the d shells' natural orbitals, out of 1 for each spin, with U = 1 eV on Cr and 3 eV on W: Cr, majority 0.98 × 2, 0.97, 0.29, 0.28 and minority 0.22 × 2, 0.08, 0.07 × 2; W, 0.40 × 2, 0.33, 0.32, 0.31 in both spins."]}, "run_times": {"relaxation_and_ground_state": ["The learned potential PET-OMat, first guess at the structure, which DFT may not use (18 atoms): 7 s on 4 vCPUs (Intel Xeon).", "r²SCAN+U single point, 7 runs (18 atoms): from 9 s (75 k-points, spin-polarised, light settings) to 16 s (100 k-points, spin-polarised, light settings) on 4 vCPUs, summing to 89 s.", "r²SCAN+U single point, 7 runs (spin-polarised): from 10 s (36 atoms, 54 k-points, light settings) to 43 s (36 atoms, 160 k-points) on 16 vCPUs (AMD EPYC), summing to 2.2 min.", "r²SCAN+U relaxation (18 atoms, 75 k-points, spin-polarised, 6 steps): 6 s on 16 vCPUs (AMD EPYC).", "r²SCAN+U single point with band energies, 4 runs (36 atoms, spin-polarised): from 11 s (16 k-points, bands at 14 k-points) to 50 s (160 k-points, bands at 74 k-points) on 16 vCPUs (AMD EPYC), summing to 2.4 min.", "r²SCAN+U+SOC single point with band energies (36 atoms, 16 k-points, bands at 14 k-points): 41 s on 16 vCPUs (AMD EPYC).", "Together these used 93 vCPU-minutes."]}}